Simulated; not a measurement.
{"formula": "SrCa3O4", "space_group": "Pm-3m", "property": "point defect", "of": {"defect": "interstitial Ca"}, "method": {"name": "DD-RSH-CAM supercell at one k-point, with the atoms held where r²SCAN left them after a search in PBEsol, and corrected for its size", "program": "VASP 6.6.1, with our DFT code for the band gap and the permittivities, and pydefect 0.10.1 for the correction"}, "notes": ["Charges from +2 to 0 were calculated, in a supercell of 64 atoms whose images lie 9.8 Å apart. There, at one mean-value k-point, away from Γ, VASP relaxed four defect structures with PBEsol, and then, with r²SCAN, the best at each charge that the defect held. A relaxation stops, often at its first step in the second functional, once it is predicted to gain under 4 meV more in the first or 8 meV in the second, and that gain is counted. One that runs out of steps may have up to 50 meV left. The size correction (after Kumagai and Oba) uses a static permittivity of 18.2.", "Only its likeliest places were calculated, so a lower one may have been missed. Only the nearest neighbours are listed, so longer bonds may be left out.", "In our tests on nine oxides of Zn, Cd or main-group metals, DD-RSH-CAM's gap was always wider than the measured one, by 0.7 eV on average. So this gap may be too wide, and levels may lie nearer one edge or both than is given.", "The remaining notes are on the crystal's structure and ground state.", "The gap in r²SCAN is typically 20 to 30% too narrow, by our tests."], "caution": "Some of these results are doubtful; see the notes after them.", "values": {"host_band_gap_eV": 6.76, "stable_charges": [2, 1, 0], "further_charges_may_be_stable": true, "transition_levels": [{"charges": "+2/+1", "above_valence_band_eV": 5.95, "below_conduction_band_eV": 0.81}, {"charges": "+1/0", "above_valence_band_eV": null, "below_conduction_band_eV": null}]}, "structure": {"cell": {"a": 4.901}, "sites": [["Sr", "1a", 0, 0, 0], ["Ca", "3c", 0, 0.5, 0.5], ["O", "1b", 0.5, 0.5, 0.5], ["O", "3d", 0.5, 0, 0]], "relaxed_in": "r²SCAN", "starting_structure": "a calculated one from the Materials Project"}, "ground_state": {"method": "r²SCAN", "program": "our DFT code", "energy_above_hull_meV_per_atom": 45, "magnetic_order": "none"}, "notes_on_the_results": {"notes": ["VASP then ran DD-RSH-CAM on two of the defect's structures and on the perfect cell, with the atoms held. Those are the states that were stable in r²SCAN or might become so, and the hybrid hasn't tested any other charge. The valence-band top is the perfect cell's highest level, moved by r²SCAN's step from its k-point to the true top, and the gap of 6.8 eV is DD-RSH-CAM's by our DFT code. DD-RSH-CAM's share of exact exchange falls from 100% at short range to 28% at long range, which is the inverse of the crystal's electronic permittivity, and is half way between at 0.3 Å.", "As the Fermi level rises through the gap, the defect's charge goes from +2 to +1, then 0. (+2/+1) lies 5.95 eV above the valence-band top and 0.81 eV below the conduction-band bottom. (+1/0) isn't settled: at a charge of 0, a further electron may well be held like the one before it, but this method can't show by how much. It isn't known whether the defect can turn negative.", "Counting from the valence-band top, the study from r²SCAN's energies, in HSE06's gap of 5.0 eV, has (+2/+1) at 4.34 eV; (+1/0) not settled. That puts (+2/+1) 0.68 eV below HSE06's conduction-band bottom. That study's energy at a charge of +1 isn't plain r²SCAN's, whose self-interaction tends to spread a carrier. The trapped electron's energy is taken from its orbital, as calculated in the same structure without that carrier. Not all of that study's levels are settled.", "At a charge of +2, it has 4 O at 2.15 Å and 3 Ca at 2.57 Å. At a charge of +1, with one unpaired electron and 56% of the atoms' spin on three Ca, it has 4 O at 2.15 to 2.20 Å and 2 Ca at 2.50 Å.", "With self-interaction taken out, the study in r²SCAN traps an electron 0.68 eV from the conduction-band bottom, at a charge of +1. Methods can differ by half an eV or more on such a carrier, even on one structure."], "on_the_method": {"known_error": "This sort of defect wasn't checked systematically, but donors' levels deeper than 0.1 eV were 0.4 eV from measured ones on average, and anion vacancies' 0.2 eV."}}, "run_times": {"this_property": ["Our DFT code, r²SCAN DFPT permittivity and Born charges with their ground state (8 atoms, 5×5×5 k-mesh, further k-points of its own for the field's response): 8 s on 4 vCPUs (AMD EPYC 9R45).", "Our DFT code, RPA@r²SCAN dielectric matrix at one q-point with its ground state (8 atoms, 4 k-points, 1,057 empty bands, 150 eV screening cutoff): 17 s on 16 vCPUs (AMD EPYC).", "Our DFT code, DD-RSH-CAM single point (8 atoms, 54 k-points): 15 s on 16 vCPUs (AMD EPYC).", "Our DFT code, r²SCAN single point (8 atoms, 5×5×5 k-mesh): 4 s on 4 vCPUs (Intel Xeon 6975P-C).", "Our DFT code, HSE06 single point (8 atoms, 54 k-points): 6 s on 16 vCPUs (Intel Xeon).", "Our DFT code, r²SCAN single point with band energies (8 atoms, 256 k-points, bands at 4 k-points): 6 s on 4 vCPUs (Intel Xeon 6975P-C).", "Our DFT code, r²SCAN DFPT Γ-point phonons, permittivity and Born charges with their ground state (8 atoms, 5×5×5 k-mesh, further k-points of its own for the field's response): 37 s on 4 vCPUs (Intel Xeon Platinum 8375C).", "pydefect, finite-size charge corrections, 10 runs: 2 to 6 s each on 4 vCPUs, summing to 32 s.", "Its runs, timed or not, include those on the perfect crystal, and the semilocal search for the defect's structures."]}}